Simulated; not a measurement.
{"formula": "Ag2SO4", "space_group": "Fddd", "property": "spontaneous polarisation and its reversal", "method": {"name": "the symmetry of the structure as r²SCAN relaxed it, within 0.03 Å", "program": "dft", "known_error": "A shallow polar well can be lost in this method, as that of SbSI, a real ferroelectric, was in our tests."}, "notes": ["The remaining notes are on the crystal's structure and ground state.", "r²SCAN puts Cu's and Ag's filled d levels too high, so such a compound's gap is typically 0.8 to 1.5 eV too narrow, and can close."], "values": {"spontaneous_polarisation_μC_per_cm2": 0}, "structure": {"origin_choice": 2, "cell": {"a": 5.573, "b": 10.964, "c": 12.539}, "sites": [["Ag", "16f", 0.125, 0.4262, 0.125], ["S", "8a", 0.125, 0.125, 0.125], ["O", "32h", 0.0267, 0.2955, 0.4436]], "relaxed_in": "r²SCAN", "starting_structure": "a calculated one from the Materials Project"}, "ground_state": {"method": "r²SCAN", "program": "dft", "energy_above_hull_meV_per_atom": 0, "magnetic_order": "none"}, "notes_on_the_results": {"notes": ["The polar starting structure relaxes into one that isn't polar, and so has nothing to reverse.", "The remaining notes are on the crystal's structure and ground state.", "The crystal's relaxation began in space group P1 with 14 atoms in the primitive cell, and ended within 0.03 Å of the higher symmetry of space group Fddd."]}}